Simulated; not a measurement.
{"formula": "Zr2As2TeS", "space_group": "Imm2", "property": "plasma frequency and Fermi velocity", "method": {"name": "r²SCAN", "program": "The DFT code and BoltzTraP2 26.3.1", "known_error": "In our tests on 28 metals, its plasma frequencies missed the measured ones by 13% in the median and were mostly too high, most of all in the magnets Fe and FeSn, at 1.7 and 2.6 times the measured."}, "notes": ["BoltzTraP2 interpolated the bands from 5503 irreducible k-points. The sums over the Fermi surface are at 300 K, without spin–orbit coupling. The plasma frequency is Drude's, unscreened. All electrons are taken to have one mean free path λ, which isn't calculated. Correlations that make electrons heavier are left out."], "caution": "Some of these results are doubtful; see the notes after them.", "values": {"plasma_frequency_eV": 0.72, "rms_fermi_velocity_1e5_m_per_s": 2.61, "resistivity_times_mean_free_path_1e-16_ohm_m2": 295, "lowest_plasma_frequency_eV": 0.46, "highest_plasma_frequency_eV": 1.03, "resistivity_times_mean_free_path_along_best_axis_1e-16_ohm_m2": 162, "resistivity_times_mean_free_path_along_worst_axis_1e-16_ohm_m2": 518}, "structure": {"cell": {"a": 3.683, "b": 5.32, "c": 13.068}, "sites": [["Zr", "2a", 0, 0, 0], ["Zr", "2a", 0, 0, 0.2559], ["As", "4d", 0, 0.2387, 0.625], ["Te", "2b", 0, 0.5, 0.3323], ["S", "2b", 0, 0.5, 0.9081]], "relaxed_in": "r²SCAN", "starting_structure": "a calculated one from the Open Quantum Materials Database"}, "ground_state": {"method": "r²SCAN", "program": "dft", "energy_above_hull_meV_per_atom": 90, "magnetic_order": "none"}, "notes_on_the_results": {"notes": ["The plasma frequency is 1.03 eV along a, 0.53 along c and 0.46 along b, with a root mean square of 0.72. On their own k-mesh, these sums have 0.062 states per eV and atom at the Fermi level.", "The resistivity times λ is 162 × 10⁻¹⁶ Ω m² along a, 485 along b and 518 along c, with a harmonic mean of 295.", "In this method it has few carriers, whose number rests on a slight overlap of the bands, so these figures are only rough.", "The remaining notes are on the crystal's structure and ground state.", "The ground state's bands, in r²SCAN, touch or overlap only slightly, and that functional can close a real gap."]}, "run_times": {"this_property": ["r²SCAN single point with band energies (6 atoms, 432 k-points, bands at 103 k-points): 19 s on 4 vCPUs (AMD EPYC).", "r²SCAN single point with band energies, 9 runs (6 atoms, 432 k-points): from 7 s (bands at 308 k-points) to 59 s (bands at 2,752 k-points) on 16 vCPUs, summing to 3.1 min.", "BoltzTraP2, band interpolation and Boltzmann transport, 4 runs (6 atoms, 4 bands): from 3 s (103 irreducible k-points) to 15 s (1,874 irreducible k-points) on 4 vCPUs (Intel Xeon), summing to 25 s.", "BoltzTraP2, band interpolation and Boltzmann transport (6 atoms, 4 bands, 5,503 irreducible k-points): 87 s on 32 vCPUs (Intel Xeon).", "Together these used 1.7 vCPU-hours."]}}